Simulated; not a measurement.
{"material": "amorphous Ti₀.₇Zr₀.₃O₂ on 4H-SiC", "family": "amorphous insulators on GaN and silicon carbide", "design": {"channel": "4H-SiC", "host": "Ti", "guest": "Zr", "share": 0.3, "nitrogen": 0}, "what": "one periodic stack of amorphous Ti₀.₇Zr₀.₃O₂ and 4H-SiC(0001), with two interfaces", "formula": "Ti23Zr10C120H24O78Si120", "method": "Quenched from the melt with the learned potential PET-MAD, and partly relaxed in r²SCAN with the channel's inner planes held. The barriers use this stack's line-up, HSE06 edges for the channel, and dielectric-dependent PBE0 edges for the vibrating glass. The channel is two mirrored halves, whose backs are capped with hydrogen and face each other across a gap.", "check_against_measurements": {"summary": "Barriers for holes were compared with 18 photoemission values from three groups, mostly of simple oxides on GaN. A change of insulator within one group's values was 0.63 eV off, against 1.03 eV for predicting no change, but among the metal oxides alone it was hardly better than predicting no change. Barriers for electrons failed the same check (1.6 eV off, no better than no change), and oxynitrides, the interface's own dipole and the other properties are unchecked.", "properties": {"barrier for holes": {"bar": "missed, with an error in a change of 0.63 eV, where 0.5 was allowed and predicting no change gives 1.03", "least_change_taken_as_resolved": "0.65 eV"}}, "failed": {"barrier for electrons": "an error in a change of 1.63 eV, against a bar of 0.50 and 1.60 for predicting no change"}}, "known_limit": "Against 12 measured cases on GaN and SiC, ten of this method's conduction edges were within about 0.8 eV, as often high as low. MgO's was about 3 eV too low, and that of an oxide of Al and Ti 1.5 eV too high. So a change in the barrier for electrons between insulators was no better than predicting none.", "caveats": ["By our own rule, a cell is partly crystallised if its cations' strongest Bragg peak is over half a perfect crystal's. Glassy ones have 0.15 to 0.4 of it, and some lie between.", "The hybrid's gaps of these glasses can miss those of real films by about 2 eV either way. Silica's is 9.9 eV against a measured 8.9 (Afanas'ev and Stesmans, 2000), and MgO's barriers on GaN are 2.3 eV for holes and 0.1 for electrons, against a measured 1.2 and 2.8 (Supardan and colleagues, 2019)."], "quench_ps": 13.8, "partly_crystallised": false, "strongest_bragg_peak_of_the_cations": 0.242, "barriers_ev": {"electrons": -0.388, "holes": 1.857}, "r2scan_gap_at_one_k_point_ev": 1.495, "largest_force_left_ev_angstrom": 0.065, "structure_from_learned_potential": {"lattice_angstrom": [[9.228, 5.328, 0.0], [-9.228, 5.328, 0.0], [0.0, 0.0, 44.566]], "sites_fractional": [["Si", 0.0015, 0.5066, 0.6168], ["Si", 0.168, 0.8361, 0.6142], ["Si", 0.0036, 0.9999, 0.6141], ["Si", 0.1681, 0.3377, 0.6151], ["Si", 0.3334, 0.6688, 0.6145], ["Si", 0.3324, 0.1683, 0.6147], ["Si", 0.4966, 0.4983, 0.6136], ["Si", 0.6631, 0.8311, 0.6135], ["Si", 0.4981, 0.9973, 0.6152], ["Si", 0.6627, 0.3337, 0.6156], ["Si", 0.8306, 0.6702, 0.6153], ["Si", 0.8347, 0.1648, 0.6171], ["C", 0.1676, 0.6691, 0.6008], ["C", 0.3342, 0.0027, 0.6008], ["C", 0.1668, 0.1698, 0.6007], ["C", 0.3326, 0.5027, 0.6002], ["C", 0.4989, 0.8334, 0.5999], ["C", 0.498, 0.3327, 0.6002], ["C", 0.664, 0.6655, 0.6001], ["C", 0.8341, 0.9991, 0.6016], ["C", 0.6676, 0.1669, 0.6027], ["C", 0.8318, 0.5014, 0.6025], ["C", 0.9999, 0.8325, 0.6004], ["C", 0.9985, 0.3354, 0.6027], ["Si", 0.1668, 0.6669, 0.5585], ["Si", 0.3336, 0.0006, 0.5584], ["Si", 0.1669, 0.1675, 0.5584], ["Si", 0.3331, 0.5006, 0.5582], ["Si", 0.4994, 0.8331, 0.5581], ["Si", 0.4995, 0.333, 0.5582], ["Si", 0.6662, 0.6663, 0.5581], ["Si", 0.8336, 0.0001, 0.5587], ["Si", 0.6671, 0.1668, 0.5593], ["Si", 0.8331, 0.5003, 0.5592], ["Si", 0.9998, 0.8328, 0.5583], ["Si", 0.9994, 0.3337, 0.5593], ["C", 0.1667, 0.5, 0.5444], ["C", 0.3333, 0.8333, 0.5444], ["C", 0.1667, 1.0, 0.5444], ["C", 0.3333, 0.3333, 0.5444], ["C", 0.5, 0.6667, 0.5444], ["C", 0.5, 0.1667, 0.5444], ["C", 0.6667, 0.5, 0.5444], ["C", 0.8333, 0.8333, 0.5444], ["C", 0.6667, 1.0, 0.5444], ["C", 0.8333, 0.3333, 0.5444], ["C", 0.0, 0.6667, 0.5444], ["C", 0.0, 0.1667, 0.5444], ["Si", 0.1667, 0.5, 0.5019], ["Si", 0.3333, 0.8333, 0.5019], ["Si", 0.1667, 1.0, 0.5019], ["Si", 0.3333, 0.3333, 0.5019], ["Si", 0.5, 0.6667, 0.5019], ["Si", 0.5, 0.1667, 0.5019], ["Si", 0.6667, 0.5, 0.5019], ["Si", 0.8333, 0.8333, 0.5019], ["Si", 0.6667, 1.0, 0.5019], ["Si", 0.8333, 0.3333, 0.5019], ["Si", 0.0, 0.6667, 0.5019], ["Si", 0.0, 0.1667, 0.5019], ["C", 0.1667, 0.6667, 0.4878], ["C", 0.3333, 0.0, 0.4878], ["C", 0.1667, 0.1667, 0.4878], ["C", 0.3333, 0.5, 0.4878], ["C", 0.5, 0.8333, 0.4878], ["C", 0.5, 0.3333, 0.4878], ["C", 0.6667, 0.6667, 0.4878], ["C", 0.8333, 0.0, 0.4878], ["C", 0.6667, 0.1667, 0.4878], ["C", 0.8333, 0.5, 0.4878], ["C", 0.0, 0.8333, 0.4878], ["C", 0.0, 0.3333, 0.4878], ["Si", 0.1667, 0.6667, 0.4454], ["Si", 0.3333, 0.0, 0.4454], ["Si", 0.1667, 0.1667, 0.4454], ["Si", 0.3333, 0.5, 0.4454], ["Si", 0.5, 0.8333, 0.4454], ["Si", 0.5, 0.3333, 0.4454], ["Si", 0.6667, 0.6667, 0.4454], ["Si", 0.8333, 0.0, 0.4454], ["Si", 0.6667, 0.1667, 0.4454], ["Si", 0.8333, 0.5, 0.4454], ["Si", 0.0, 0.8333, 0.4454], ["Si", 0.0, 0.3333, 0.4454], ["C", 1.0, 0.5, 0.4314], ["C", 0.1667, 0.8333, 0.4314], ["C", 0.0, 0.0, 0.4314], ["C", 0.1667, 0.3333, 0.4314], ["C", 0.3333, 0.6667, 0.4314], ["C", 0.3333, 0.1667, 0.4314], ["C", 0.5, 0.5, 0.4314], ["C", 0.6667, 0.8333, 0.4314], ["C", 0.5, 1.0, 0.4314], ["C", 0.6667, 0.3333, 0.4314], ["C", 0.8333, 0.6667, 0.4314], ["C", 0.8333, 0.1667, 0.4314], ["Si", 1.0, 0.5, 0.3889], ["Si", 0.1667, 0.8333, 0.3889], ["Si", 0.0, 0.0, 0.3889], ["Si", 0.1667, 0.3333, 0.3889], ["Si", 0.3333, 0.6667, 0.3889], ["Si", 0.3333, 0.1667, 0.3889], ["Si", 0.5, 0.5, 0.3889], ["Si", 0.6667, 0.8333, 0.3889], ["Si", 0.5, 1.0, 0.3889], ["Si", 0.6667, 0.3333, 0.3889], ["Si", 0.8333, 0.6667, 0.3889], ["Si", 0.8333, 0.1667, 0.3889], ["C", 0.1667, 0.6667, 0.3748], ["C", 0.3333, 0.0, 0.3748], ["C", 0.1667, 0.1667, 0.3748], ["C", 0.3333, 0.5, 0.3748], ["C", 0.5, 0.8333, 0.3748], ["C", 0.5, 0.3333, 0.3748], ["C", 0.6667, 0.6667, 0.3748], ["C", 0.8333, 0.0, 0.3748], ["C", 0.6667, 0.1667, 0.3748], ["C", 0.8333, 0.5, 0.3748], ["C", 0.0, 0.8333, 0.3748], ["C", 0.0, 0.3333, 0.3748], ["H", 0.1667, 0.6667, 0.3508], ["H", 0.3333, 0.0, 0.3508], ["H", 0.1667, 0.1667, 0.3508], ["H", 0.3333, 0.5, 0.3508], ["H", 0.5, 0.8333, 0.3508], ["H", 0.5, 0.3333, 0.3508], ["H", 0.6667, 0.6667, 0.3508], ["H", 0.8333, 0.0, 0.3508], ["H", 0.6667, 0.1667, 0.3508], ["H", 0.8333, 0.5, 0.3508], ["H", 0.0, 0.8333, 0.3508], ["H", 0.0, 0.3333, 0.3508], ["Si", 1.0, 0.4968, 0.9979], ["Si", 0.1674, 0.8345, 0.9992], ["Si", 0.0021, 0.0035, 0.0021], ["Si", 0.1677, 0.3287, 0.998], ["Si", 0.335, 0.6717, 0.9998], ["Si", 0.3336, 0.1667, 0.9993], ["Si", 0.5066, 0.5065, 0.9985], ["Si", 0.6672, 0.8347, 0.0012], ["Si", 0.5036, 0.0018, 0.9997], ["Si", 0.6718, 0.3407, 0.9983], ["Si", 0.8379, 0.6725, 0.0002], ["Si", 0.8345, 0.1686, 0.9995], ["C", 0.1653, 0.6656, 0.0131], ["C", 0.3359, 0.0012, 0.0134], ["C", 0.17, 0.1681, 0.015], ["C", 0.335, 0.5013, 0.0119], ["C", 0.5013, 0.8353, 0.0151], ["C", 0.5022, 0.3363, 0.0123], ["C", 0.6701, 0.6696, 0.0146], ["C", 0.8333, 0.0025, 0.0145], ["C", 0.6689, 0.1715, 0.0132], ["C", 0.8374, 0.504, 0.0135], ["C", 0.003, 0.8362, 0.0146], ["C", 0.0027, 0.333, 0.0131], ["Si", 0.166, 0.6661, 0.0559], ["Si", 0.3337, 0.0002, 0.056], ["Si", 0.1676, 0.1673, 0.0567], ["Si", 0.3335, 0.5, 0.0555], ["Si", 0.5, 0.8336, 0.0568], ["Si", 0.5005, 0.334, 0.0556], ["Si", 0.667, 0.6668, 0.0566], ["Si", 0.8331, 0.0007, 0.0567], ["Si", 0.667, 0.1678, 0.056], ["Si", 0.8342, 0.5006, 0.056], ["Si", 0.0006, 0.8335, 0.0566], ["Si", 0.0006, 0.3333, 0.0558], ["C", 0.1667, 0.5, 0.0705], ["C", 0.3333, 0.8333, 0.0705], ["C", 0.1667, 1.0, 0.0705], ["C", 0.3333, 0.3333, 0.0705], ["C", 0.5, 0.6667, 0.0705], ["C", 0.5, 0.1667, 0.0705], ["C", 0.6667, 0.5, 0.0705], ["C", 0.8333, 0.8333, 0.0705], ["C", 0.6667, 1.0, 0.0705], ["C", 0.8333, 0.3333, 0.0705], ["C", 0.0, 0.6667, 0.0705], ["C", 0.0, 0.1667, 0.0705], ["Si", 0.1667, 0.5, 0.113], ["Si", 0.3333, 0.8333, 0.113], ["Si", 0.1667, 1.0, 0.113], ["Si", 0.3333, 0.3333, 0.113], ["Si", 0.5, 0.6667, 0.113], ["Si", 0.5, 0.1667, 0.113], ["Si", 0.6667, 0.5, 0.113], ["Si", 0.8333, 0.8333, 0.113], ["Si", 0.6667, 1.0, 0.113], ["Si", 0.8333, 0.3333, 0.113], ["Si", 0.0, 0.6667, 0.113], ["Si", 0.0, 0.1667, 0.113], ["C", 0.1667, 0.6667, 0.1271], ["C", 0.3333, 0.0, 0.1271], ["C", 0.1667, 0.1667, 0.1271], ["C", 0.3333, 0.5, 0.1271], ["C", 0.5, 0.8333, 0.1271], ["C", 0.5, 0.3333, 0.1271], ["C", 0.6667, 0.6667, 0.1271], ["C", 0.8333, 0.0, 0.1271], ["C", 0.6667, 0.1667, 0.1271], ["C", 0.8333, 0.5, 0.1271], ["C", 0.0, 0.8333, 0.1271], ["C", 0.0, 0.3333, 0.1271], ["Si", 0.1667, 0.6667, 0.1695], ["Si", 0.3333, 0.0, 0.1695], ["Si", 0.1667, 0.1667, 0.1695], ["Si", 0.3333, 0.5, 0.1695], ["Si", 0.5, 0.8333, 0.1695], ["Si", 0.5, 0.3333, 0.1695], ["Si", 0.6667, 0.6667, 0.1695], ["Si", 0.8333, 0.0, 0.1695], ["Si", 0.6667, 0.1667, 0.1695], ["Si", 0.8333, 0.5, 0.1695], ["Si", 0.0, 0.8333, 0.1695], ["Si", 0.0, 0.3333, 0.1695], ["C", 1.0, 0.5, 0.1835], ["C", 0.1667, 0.8333, 0.1835], ["C", 0.0, 0.0, 0.1835], ["C", 0.1667, 0.3333, 0.1835], ["C", 0.3333, 0.6667, 0.1835], ["C", 0.3333, 0.1667, 0.1835], ["C", 0.5, 0.5, 0.1835], ["C", 0.6667, 0.8333, 0.1835], ["C", 0.5, 1.0, 0.1835], ["C", 0.6667, 0.3333, 0.1835], ["C", 0.8333, 0.6667, 0.1835], ["C", 0.8333, 0.1667, 0.1835], ["Si", 1.0, 0.5, 0.226], ["Si", 0.1667, 0.8333, 0.226], ["Si", 0.0, 0.0, 0.226], ["Si", 0.1667, 0.3333, 0.226], ["Si", 0.3333, 0.6667, 0.226], ["Si", 0.3333, 0.1667, 0.226], ["Si", 0.5, 0.5, 0.226], ["Si", 0.6667, 0.8333, 0.226], ["Si", 0.5, 1.0, 0.226], ["Si", 0.6667, 0.3333, 0.226], ["Si", 0.8333, 0.6667, 0.226], ["Si", 0.8333, 0.1667, 0.226], ["C", 0.1667, 0.6667, 0.2401], ["C", 0.3333, 0.0, 0.2401], ["C", 0.1667, 0.1667, 0.2401], ["C", 0.3333, 0.5, 0.2401], ["C", 0.5, 0.8333, 0.2401], ["C", 0.5, 0.3333, 0.2401], ["C", 0.6667, 0.6667, 0.2401], ["C", 0.8333, 0.0, 0.2401], ["C", 0.6667, 0.1667, 0.2401], ["C", 0.8333, 0.5, 0.2401], ["C", 0.0, 0.8333, 0.2401], ["C", 0.0, 0.3333, 0.2401], ["H", 0.1667, 0.6667, 0.2642], ["H", 0.3333, 0.0, 0.2642], ["H", 0.1667, 0.1667, 0.2642], ["H", 0.3333, 0.5, 0.2642], ["H", 0.5, 0.8333, 0.2642], ["H", 0.5, 0.3333, 0.2642], ["H", 0.6667, 0.6667, 0.2642], ["H", 0.8333, 0.0, 0.2642], ["H", 0.6667, 0.1667, 0.2642], ["H", 0.8333, 0.5, 0.2642], ["H", 0.0, 0.8333, 0.2642], ["H", 0.0, 0.3333, 0.2642], ["O", 0.3737, 0.3964, 0.7019], ["Ti", 0.7184, 0.5208, 0.9337], ["O", 0.5115, 0.8472, 0.9177], ["O", 0.7714, 0.1334, 0.8066], ["O", 0.804, 0.8661, 0.7999], ["Ti", 0.402, 0.4516, 0.8923], ["O", 0.9574, 0.6959, 0.7873], ["O", 0.1695, 0.8331, 0.9628], ["Zr", 0.3866, 0.7563, 0.7656], ["O", 0.8364, 0.7581, 0.8523], ["O", 0.1678, 0.6859, 0.8323], ["O", 0.3173, 0.4133, 0.8061], ["Zr", 0.1452, 0.6865, 0.684], ["O", 0.3341, 0.6702, 0.6523], ["Ti", 0.7787, 0.1788, 0.7685], ["O", 0.0153, 0.3758, 0.8322], ["O", 0.4918, 0.3867, 0.7534], ["Ti", 0.7374, 0.8058, 0.8795], ["Ti", 0.4838, 0.6611, 0.9379], ["O", 0.4287, 0.7313, 0.8076], ["O", 0.0163, 0.6028, 0.7219], ["O", 0.1162, 0.12, 0.7034], ["O", 0.7407, 0.2518, 0.8614], ["Ti", 0.3148, 0.3801, 0.7681], ["O", 0.918, 0.3759, 0.7697], ["O", 0.1873, 0.5182, 0.7018], ["Zr", 0.684, 0.4098, 0.8686], ["O", 0.269, 0.2667, 0.9033], ["O", 0.6144, 0.1808, 0.7601], ["O", 0.8275, 0.9093, 0.6953], ["O", 0.3891, 0.0163, 0.9055], ["Ti", 0.4981, 0.8511, 0.6803], ["O", 0.6455, 0.0087, 0.701], ["Ti", 0.186, 0.1648, 0.9375], ["O", 0.5306, 0.4701, 0.8553], ["O", 0.708, 0.7071, 0.7414], ["Zr", 0.0903, 0.7854, 0.7505], ["O", 0.4026, 0.5782, 0.7523], ["O", 0.9921, 0.9219, 0.7524], ["O", 0.8204, 0.7057, 0.9088], ["Ti", 0.6698, 0.993, 0.9368], ["O", 0.1747, 0.8486, 0.6511], ["Ti", 0.3163, 0.4935, 0.6777], ["O", 0.2332, 0.718, 0.8968], ["Zr", 0.6456, 0.9182, 0.8203], ["O", 0.3277, 0.5175, 0.9215], ["Zr", 0.0108, 0.533, 0.809], ["O", 0.1659, 0.6343, 0.7691], ["Ti", 0.7163, 0.7341, 0.6794], ["O", 0.511, 0.9948, 0.963], ["O", 0.8223, 0.1644, 0.9622], ["O", 0.6871, 0.1411, 0.9131], ["Zr", 0.3268, 0.7226, 0.8592], ["O", 0.1301, 0.868, 0.705], ["O", 0.5326, 0.5343, 0.9618], ["Ti", 0.1666, 0.0157, 0.6764], ["O", 0.3291, 0.5294, 0.861], ["O", 0.4891, 0.9711, 0.6512], ["Ti", 0.8701, 0.3313, 0.9321], ["O", 0.82, 0.6931, 0.6514], ["O", 0.3469, 0.6936, 0.9632], ["O", 0.6901, 0.3668, 0.9616], ["O", 0.0174, 0.5381, 0.6526], ["O", 0.3275, 0.1665, 0.6521], ["Ti", 0.0756, 0.1186, 0.7419], ["Ti", 0.8119, 0.6816, 0.8151], ["O", 0.8419, 0.1488, 0.6538], ["O", 0.0295, 0.9989, 0.6504], ["O", 0.5841, 0.7487, 0.8501], ["O", 0.9744, 0.3094, 0.9038], ["O", 0.0017, 0.0074, 0.9657], ["O", 0.6463, 0.8193, 0.6503], ["O", 0.6254, 0.5919, 0.8035], ["Ti", 0.0376, 0.4331, 0.7331], ["O", 0.6356, 0.3319, 0.6519], ["Ti", 0.5109, 0.3467, 0.6782], ["O", 0.3518, 0.8028, 0.7057], ["Ti", 0.8312, 0.0944, 0.6932], ["O", 0.5211, 0.6789, 0.6959], ["O", 0.8415, 0.6852, 0.9633], ["Ti", 0.916, 0.8679, 0.9336], ["O", 0.4422, 0.1845, 0.7044], ["O", 0.1343, 0.3259, 0.75], ["O", 0.9087, 0.2833, 0.7117], ["O", 0.7982, 0.001, 0.8565], ["Ti", 0.7868, 0.8799, 0.7603], ["Ti", 0.5368, 0.0888, 0.8798], ["O", 0.1613, 0.2979, 0.9619], ["O", 0.8223, 0.5145, 0.8308], ["Ti", 0.5425, 0.5486, 0.7284], ["Zr", 0.4268, 0.1529, 0.7472], ["O", 0.4948, 0.9427, 0.8505], ["O", 0.8156, 0.4501, 0.9089], ["O", 0.6188, 0.9082, 0.7689], ["O", 0.986, 0.4691, 0.9613], ["O", 0.574, 0.6601, 0.9024], ["O", 0.3113, 0.9246, 0.7584], ["O", 0.5016, 0.2211, 0.8644], ["O", 0.8748, 0.0806, 0.7464], ["O", 0.5695, 0.4258, 0.9082], ["Zr", 0.9053, 0.2249, 0.8619], ["Zr", 0.3159, 0.8459, 0.9321], ["O", 0.247, 0.1693, 0.7631], ["O", 0.3204, 0.1602, 0.9624], ["O", 0.6495, 0.5208, 0.6974], ["O", 0.804, 0.9401, 0.9144], ["O", 0.662, 0.8357, 0.9644], ["Ti", 0.4721, 0.5573, 0.8289], ["O", 0.0821, 0.9854, 0.9157], ["O", 0.4826, 0.4852, 0.6503], ["O", 0.1857, 0.3574, 0.6516]]}, "structure_after_r2scan": {"lattice_angstrom": [[9.228, 5.328, 0.0], [-9.228, 5.328, 0.0], [0.0, 0.0, 44.566]], "sites_fractional": [["Si", 0.0, 0.5046, 0.6168], ["Si", 0.1666, 0.8341, 0.6141], ["Si", 0.002, 0.9984, 0.6141], ["Si", 0.167, 0.3354, 0.6151], ["Si", 0.3322, 0.667, 0.6145], ["Si", 0.3311, 0.1658, 0.6151], ["Si", 0.496, 0.497, 0.6138], ["Si", 0.6622, 0.83, 0.6137], ["Si", 0.4972, 0.9956, 0.6154], ["Si", 0.6621, 0.3325, 0.6158], ["Si", 0.8298, 0.6689, 0.6152], ["Si", 0.8329, 0.1629, 0.6168], ["C", 0.1665, 0.6674, 0.6009], ["C", 0.3333, 0.0009, 0.601], ["C", 0.166, 0.168, 0.6009], ["C", 0.3318, 0.501, 0.6003], ["C", 0.498, 0.8321, 0.6001], ["C", 0.497, 0.3311, 0.6005], ["C", 0.6631, 0.6644, 0.6002], ["C", 0.833, 0.9977, 0.6016], ["C", 0.6662, 0.1656, 0.6028], ["C", 0.8309, 0.5002, 0.6025], ["C", 0.999, 0.8315, 0.6004], ["C", 0.9976, 0.3338, 0.6028], ["Si", 0.1667, 0.6667, 0.5585], ["Si", 0.3336, 0.0004, 0.5585], ["Si", 0.1668, 0.1671, 0.5585], ["Si", 0.3331, 0.5004, 0.5582], ["Si", 0.4993, 0.8328, 0.5581], ["Si", 0.4992, 0.3326, 0.5583], ["Si", 0.6659, 0.666, 0.5582], ["Si", 0.8334, 0.9997, 0.5587], ["Si", 0.6668, 0.1665, 0.5593], ["Si", 0.8329, 0.5, 0.5592], ["Si", 0.9997, 0.8326, 0.5583], ["Si", 0.9993, 0.3334, 0.5594], ["C", 0.1667, 0.5, 0.5444], ["C", 0.3333, 0.8333, 0.5444], ["C", 0.1667, 1.0, 0.5444], ["C", 0.3333, 0.3333, 0.5444], ["C", 0.5, 0.6667, 0.5444], ["C", 0.5, 0.1667, 0.5444], ["C", 0.6667, 0.5, 0.5444], ["C", 0.8333, 0.8333, 0.5444], ["C", 0.6667, 1.0, 0.5444], ["C", 0.8333, 0.3333, 0.5444], ["C", 0.0, 0.6667, 0.5444], ["C", 0.0, 0.1667, 0.5444], ["Si", 0.1667, 0.5, 0.5019], ["Si", 0.3333, 0.8333, 0.5019], ["Si", 0.1667, 1.0, 0.5019], ["Si", 0.3333, 0.3333, 0.5019], ["Si", 0.5, 0.6667, 0.5019], ["Si", 0.5, 0.1667, 0.5019], ["Si", 0.6667, 0.5, 0.5019], ["Si", 0.8333, 0.8333, 0.5019], ["Si", 0.6667, 1.0, 0.5019], ["Si", 0.8333, 0.3333, 0.5019], ["Si", 0.0, 0.6667, 0.5019], ["Si", 0.0, 0.1667, 0.5019], ["C", 0.1667, 0.6667, 0.4878], ["C", 0.3333, 0.0, 0.4878], ["C", 0.1667, 0.1667, 0.4878], ["C", 0.3333, 0.5, 0.4878], ["C", 0.5, 0.8333, 0.4878], ["C", 0.5, 0.3333, 0.4878], ["C", 0.6667, 0.6667, 0.4878], ["C", 0.8333, 0.0, 0.4878], ["C", 0.6667, 0.1667, 0.4878], ["C", 0.8333, 0.5, 0.4878], ["C", 0.0, 0.8333, 0.4878], ["C", 0.0, 0.3333, 0.4878], ["Si", 0.1667, 0.6667, 0.4454], ["Si", 0.3333, 0.0, 0.4454], ["Si", 0.1667, 0.1667, 0.4454], ["Si", 0.3333, 0.5, 0.4454], ["Si", 0.5, 0.8333, 0.4454], ["Si", 0.5, 0.3333, 0.4454], ["Si", 0.6667, 0.6667, 0.4454], ["Si", 0.8333, 0.0, 0.4454], ["Si", 0.6667, 0.1667, 0.4454], ["Si", 0.8333, 0.5, 0.4454], ["Si", 0.0, 0.8333, 0.4454], ["Si", 0.0, 0.3333, 0.4454], ["C", 1.0, 0.5, 0.4314], ["C", 0.1667, 0.8333, 0.4314], ["C", 0.0, 0.0, 0.4314], ["C", 0.1667, 0.3333, 0.4314], ["C", 0.3333, 0.6667, 0.4314], ["C", 0.3333, 0.1667, 0.4314], ["C", 0.5, 0.5, 0.4314], ["C", 0.6667, 0.8333, 0.4314], ["C", 0.5, 1.0, 0.4314], ["C", 0.6667, 0.3333, 0.4314], ["C", 0.8333, 0.6667, 0.4314], ["C", 0.8333, 0.1667, 0.4314], ["Si", 1.0, 0.5, 0.3889], ["Si", 0.1667, 0.8333, 0.3889], ["Si", 0.0, 0.0, 0.3889], ["Si", 0.1667, 0.3333, 0.3889], ["Si", 0.3333, 0.6667, 0.3889], ["Si", 0.3333, 0.1667, 0.3889], ["Si", 0.5, 0.5, 0.3889], ["Si", 0.6667, 0.8333, 0.3889], ["Si", 0.5, 1.0, 0.3889], ["Si", 0.6667, 0.3333, 0.3889], ["Si", 0.8333, 0.6667, 0.3889], ["Si", 0.8333, 0.1667, 0.3889], ["C", 0.1667, 0.6667, 0.3748], ["C", 0.3333, 0.0, 0.3748], ["C", 0.1667, 0.1667, 0.3748], ["C", 0.3333, 0.5, 0.3748], ["C", 0.5, 0.8333, 0.3748], ["C", 0.5, 0.3333, 0.3748], ["C", 0.6667, 0.6667, 0.3748], ["C", 0.8333, 0.0, 0.3748], ["C", 0.6667, 0.1667, 0.3748], ["C", 0.8333, 0.5, 0.3748], ["C", 0.0, 0.8333, 0.3748], ["C", 0.0, 0.3333, 0.3748], ["H", 0.1667, 0.6667, 0.3508], ["H", 0.3333, 0.0, 0.3508], ["H", 0.1667, 0.1667, 0.3508], ["H", 0.3333, 0.5, 0.3508], ["H", 0.5, 0.8333, 0.3508], ["H", 0.5, 0.3333, 0.3508], ["H", 0.6667, 0.6667, 0.3508], ["H", 0.8333, 0.0, 0.3508], ["H", 0.6667, 0.1667, 0.3508], ["H", 0.8333, 0.5, 0.3508], ["H", 0.0, 0.8333, 0.3508], ["H", 0.0, 0.3333, 0.3508], ["Si", 0.9981, 0.4942, 0.9983], ["Si", 0.1659, 0.8322, 0.9997], ["Si", 0.0003, 0.001, 0.0021], ["Si", 0.166, 0.3263, 0.9983], ["Si", 0.3336, 0.6693, 0.0001], ["Si", 0.3321, 0.1646, 0.9996], ["Si", 0.5056, 0.5045, 0.9989], ["Si", 0.6654, 0.8322, 0.0017], ["Si", 0.5019, 0.9993, 0.0001], ["Si", 0.6698, 0.3378, 0.9989], ["Si", 0.836, 0.6697, 0.0007], ["Si", 0.8328, 0.1661, 0.9999], ["C", 0.164, 0.6635, 0.0131], ["C", 0.3345, 0.9993, 0.0135], ["C", 0.1682, 0.1657, 0.0151], ["C", 0.3338, 0.4993, 0.0119], ["C", 0.4998, 0.8332, 0.0152], ["C", 0.5006, 0.3341, 0.0124], ["C", 0.6688, 0.6675, 0.0148], ["C", 0.8322, 0.0004, 0.0145], ["C", 0.6674, 0.1693, 0.0133], ["C", 0.8359, 0.5016, 0.0136], ["C", 0.0015, 0.8342, 0.0145], ["C", 0.0013, 0.3309, 0.0132], ["Si", 0.1657, 0.6655, 0.0559], ["Si", 0.3335, 0.9998, 0.0561], ["Si", 0.1671, 0.1667, 0.0567], ["Si", 0.3332, 0.4995, 0.0555], ["Si", 0.4997, 0.8332, 0.0568], ["Si", 0.5001, 0.3335, 0.0558], ["Si", 0.6668, 0.6666, 0.0567], ["Si", 0.8329, 0.0003, 0.0567], ["Si", 0.6667, 0.1674, 0.0561], ["Si", 0.834, 0.5002, 0.0561], ["Si", 0.0004, 0.8332, 0.0567], ["Si", 0.0004, 0.3328, 0.0559], ["C", 0.1667, 0.5, 0.0705], ["C", 0.3333, 0.8333, 0.0705], ["C", 0.1667, 1.0, 0.0705], ["C", 0.3333, 0.3333, 0.0705], ["C", 0.5, 0.6667, 0.0705], ["C", 0.5, 0.1667, 0.0705], ["C", 0.6667, 0.5, 0.0705], ["C", 0.8333, 0.8333, 0.0705], ["C", 0.6667, 1.0, 0.0705], ["C", 0.8333, 0.3333, 0.0705], ["C", 0.0, 0.6667, 0.0705], ["C", 0.0, 0.1667, 0.0705], ["Si", 0.1667, 0.5, 0.113], ["Si", 0.3333, 0.8333, 0.113], ["Si", 0.1667, 1.0, 0.113], ["Si", 0.3333, 0.3333, 0.113], ["Si", 0.5, 0.6667, 0.113], ["Si", 0.5, 0.1667, 0.113], ["Si", 0.6667, 0.5, 0.113], ["Si", 0.8333, 0.8333, 0.113], ["Si", 0.6667, 1.0, 0.113], ["Si", 0.8333, 0.3333, 0.113], ["Si", 0.0, 0.6667, 0.113], ["Si", 0.0, 0.1667, 0.113], ["C", 0.1667, 0.6667, 0.1271], ["C", 0.3333, 0.0, 0.1271], ["C", 0.1667, 0.1667, 0.1271], ["C", 0.3333, 0.5, 0.1271], ["C", 0.5, 0.8333, 0.1271], ["C", 0.5, 0.3333, 0.1271], ["C", 0.6667, 0.6667, 0.1271], ["C", 0.8333, 0.0, 0.1271], ["C", 0.6667, 0.1667, 0.1271], ["C", 0.8333, 0.5, 0.1271], ["C", 0.0, 0.8333, 0.1271], ["C", 0.0, 0.3333, 0.1271], ["Si", 0.1667, 0.6667, 0.1695], ["Si", 0.3333, 0.0, 0.1695], ["Si", 0.1667, 0.1667, 0.1695], ["Si", 0.3333, 0.5, 0.1695], ["Si", 0.5, 0.8333, 0.1695], ["Si", 0.5, 0.3333, 0.1695], ["Si", 0.6667, 0.6667, 0.1695], ["Si", 0.8333, 0.0, 0.1695], ["Si", 0.6667, 0.1667, 0.1695], ["Si", 0.8333, 0.5, 0.1695], ["Si", 0.0, 0.8333, 0.1695], ["Si", 0.0, 0.3333, 0.1695], ["C", 1.0, 0.5, 0.1835], ["C", 0.1667, 0.8333, 0.1835], ["C", 0.0, 0.0, 0.1835], ["C", 0.1667, 0.3333, 0.1835], ["C", 0.3333, 0.6667, 0.1835], ["C", 0.3333, 0.1667, 0.1835], ["C", 0.5, 0.5, 0.1835], ["C", 0.6667, 0.8333, 0.1835], ["C", 0.5, 1.0, 0.1835], ["C", 0.6667, 0.3333, 0.1835], ["C", 0.8333, 0.6667, 0.1835], ["C", 0.8333, 0.1667, 0.1835], ["Si", 1.0, 0.5, 0.226], ["Si", 0.1667, 0.8333, 0.226], ["Si", 0.0, 0.0, 0.226], ["Si", 0.1667, 0.3333, 0.226], ["Si", 0.3333, 0.6667, 0.226], ["Si", 0.3333, 0.1667, 0.226], ["Si", 0.5, 0.5, 0.226], ["Si", 0.6667, 0.8333, 0.226], ["Si", 0.5, 1.0, 0.226], ["Si", 0.6667, 0.3333, 0.226], ["Si", 0.8333, 0.6667, 0.226], ["Si", 0.8333, 0.1667, 0.226], ["C", 0.1667, 0.6667, 0.2401], ["C", 0.3333, 0.0, 0.2401], ["C", 0.1667, 0.1667, 0.2401], ["C", 0.3333, 0.5, 0.2401], ["C", 0.5, 0.8333, 0.2401], ["C", 0.5, 0.3333, 0.2401], ["C", 0.6667, 0.6667, 0.2401], ["C", 0.8333, 0.0, 0.2401], ["C", 0.6667, 0.1667, 0.2401], ["C", 0.8333, 0.5, 0.2401], ["C", 0.0, 0.8333, 0.2401], ["C", 0.0, 0.3333, 0.2401], ["H", 0.1667, 0.6667, 0.2642], ["H", 0.3333, 0.0, 0.2642], ["H", 0.1667, 0.1667, 0.2642], ["H", 0.3333, 0.5, 0.2642], ["H", 0.5, 0.8333, 0.2642], ["H", 0.5, 0.3333, 0.2642], ["H", 0.6667, 0.6667, 0.2642], ["H", 0.8333, 0.0, 0.2642], ["H", 0.6667, 0.1667, 0.2642], ["H", 0.8333, 0.5, 0.2642], ["H", 0.0, 0.8333, 0.2642], ["H", 0.0, 0.3333, 0.2642], ["O", 0.3733, 0.3931, 0.7021], ["Ti", 0.7109, 0.5144, 0.9349], ["O", 0.5087, 0.8418, 0.9184], ["O", 0.7691, 0.1289, 0.8085], ["O", 0.7979, 0.8595, 0.8008], ["Ti", 0.3947, 0.442, 0.8929], ["O", 0.9521, 0.688, 0.7873], ["O", 0.1664, 0.8298, 0.9632], ["Zr", 0.3838, 0.7562, 0.7655], ["O", 0.8312, 0.7494, 0.8526], ["O", 0.1568, 0.676, 0.8331], ["O", 0.3125, 0.4097, 0.8063], ["Zr", 0.1428, 0.6804, 0.6838], ["O", 0.332, 0.667, 0.6525], ["Ti", 0.7719, 0.1681, 0.7702], ["O", 0.0097, 0.3698, 0.8325], ["O", 0.4885, 0.385, 0.7539], ["Ti", 0.7334, 0.7999, 0.8799], ["Ti", 0.4826, 0.6576, 0.9382], ["O", 0.4238, 0.7336, 0.8078], ["O", 0.0142, 0.5935, 0.722], ["O", 0.1233, 0.112, 0.7045], ["O", 0.7381, 0.2486, 0.8627], ["Ti", 0.3121, 0.3778, 0.7683], ["O", 0.9146, 0.3653, 0.7693], ["O", 0.1855, 0.5111, 0.7017], ["Zr", 0.6801, 0.4044, 0.8694], ["O", 0.2613, 0.2591, 0.9036], ["O", 0.6082, 0.1763, 0.7632], ["O", 0.8262, 0.9038, 0.696], ["O", 0.3876, 0.0143, 0.9073], ["Ti", 0.4954, 0.8471, 0.68], ["O", 0.6425, 0.0017, 0.7017], ["Ti", 0.1814, 0.1588, 0.9386], ["O", 0.5217, 0.4591, 0.8557], ["O", 0.7026, 0.7034, 0.7429], ["Zr", 0.0864, 0.7775, 0.7506], ["O", 0.3997, 0.5763, 0.7524], ["O", 0.9898, 0.9169, 0.7532], ["O", 0.8164, 0.6987, 0.909], ["Ti", 0.6669, 0.9882, 0.9375], ["O", 0.1712, 0.8444, 0.6512], ["Ti", 0.3151, 0.4887, 0.6774], ["O", 0.2304, 0.713, 0.8975], ["Zr", 0.6384, 0.9121, 0.8212], ["O", 0.326, 0.5102, 0.9225], ["Zr", 0.0038, 0.5245, 0.8089], ["O", 0.1646, 0.6327, 0.7696], ["Ti", 0.7137, 0.7291, 0.6791], ["O", 0.508, 0.9901, 0.9633], ["O", 0.8192, 0.1598, 0.9625], ["O", 0.682, 0.1359, 0.914], ["Zr", 0.3181, 0.7161, 0.8595], ["O", 0.123, 0.8574, 0.7049], ["O", 0.5328, 0.5306, 0.9621], ["Ti", 0.1616, 0.0062, 0.6756], ["O", 0.3257, 0.5264, 0.8617], ["O", 0.4865, 0.9687, 0.6516], ["Ti", 0.8657, 0.3263, 0.9329], ["O", 0.8191, 0.6906, 0.6514], ["O", 0.3441, 0.6891, 0.9633], ["O", 0.6861, 0.3614, 0.962], ["O", 0.0148, 0.5336, 0.6528], ["O", 0.3252, 0.161, 0.6529], ["Ti", 0.0754, 0.113, 0.7425], ["Ti", 0.8072, 0.6728, 0.8154], ["O", 0.8356, 0.1436, 0.6535], ["O", 0.0248, 0.9964, 0.6507], ["O", 0.5807, 0.7413, 0.8499], ["O", 0.9674, 0.3007, 0.9043], ["O", 0.9995, 0.0037, 0.9654], ["O", 0.6442, 0.8176, 0.6505], ["O", 0.6205, 0.5837, 0.8043], ["Ti", 0.0334, 0.4233, 0.7324], ["O", 0.637, 0.3312, 0.6522], ["Ti", 0.514, 0.3457, 0.6787], ["O", 0.349, 0.797, 0.7057], ["Ti", 0.8267, 0.0865, 0.6923], ["O", 0.5195, 0.6757, 0.6959], ["O", 0.8377, 0.6791, 0.9635], ["Ti", 0.9153, 0.8608, 0.9335], ["O", 0.4576, 0.1921, 0.7056], ["O", 0.133, 0.3219, 0.7496], ["O", 0.9076, 0.2738, 0.7109], ["O", 0.7906, 0.9928, 0.8575], ["Ti", 0.786, 0.8776, 0.7614], ["Ti", 0.5325, 0.0833, 0.8811], ["O", 0.1586, 0.2935, 0.9622], ["O", 0.8159, 0.5058, 0.8308], ["Ti", 0.5397, 0.5475, 0.7289], ["Zr", 0.4266, 0.1525, 0.7481], ["O", 0.4899, 0.9361, 0.8519], ["O", 0.8086, 0.4441, 0.9098], ["O", 0.6186, 0.9112, 0.7698], ["O", 0.9821, 0.4643, 0.9615], ["O", 0.5709, 0.6567, 0.9026], ["O", 0.3064, 0.9204, 0.7583], ["O", 0.4982, 0.2154, 0.8653], ["O", 0.8763, 0.0785, 0.7484], ["O", 0.5622, 0.4202, 0.9088], ["Zr", 0.9004, 0.2184, 0.8622], ["Zr", 0.3127, 0.841, 0.9331], ["O", 0.2455, 0.1667, 0.7642], ["O", 0.3181, 0.1573, 0.9627], ["O", 0.6501, 0.5216, 0.6979], ["O", 0.801, 0.9337, 0.915], ["O", 0.6577, 0.8307, 0.9648], ["Ti", 0.4677, 0.5498, 0.8299], ["O", 0.0809, 0.9772, 0.9159], ["O", 0.4833, 0.4851, 0.6507], ["O", 0.1844, 0.3519, 0.6517]]}, "definitions": "The barrier for holes is the channel's valence edge less the insulator's, and that for electrons is the insulator's conduction edge less the channel's. By our own rule, the glass's valence edge passes over one filled level for every 20 anions, which in oxides usually puts it 0.2 to 0.7 eV under the highest, and with nitrogen can put it further. Its conduction edge passes over up to as many empty levels that are spread over fewer than ten atoms.", "run_times": ["r²SCAN and HSE06 on the channel's crystal (8 atoms): 8 s on 16 vCPUs (Intel Xeon).", "melt, quench and vibrations of the glass with PET-MAD, 6 runs (102 atoms): 931 to 2,815 s each on 4 vCPUs (AMD EPYC, Intel Xeon).", "r²SCAN relaxation of the glass in the DFT code, 6 runs (102 atoms): 165 to 732 s each on 16 vCPUs (AMD EPYC, Intel Xeon).", "levels of the glass in the DFT code, once with HSE06 and twice with dielectric-dependent PBE0, 6 runs (102 atoms): 257 to 531 s each on 16 vCPUs (AMD EPYC, Intel Xeon).", "melt and quench of the insulator on the channel with PET-MAD, 10 runs (279 atoms): 669 to 2,172 s each on 16 vCPUs (AMD EPYC, Intel Xeon).", "r²SCAN relaxation of the stack in the DFT code, 10 runs (375 atoms): 197 to 633 s each on 16 vCPUs (AMD EPYC, Intel Xeon)."]}